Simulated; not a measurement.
{"formula": "Sc2O3", "space_group": "Ia-3", "property": "point defect", "of": {"defect": "O vacancy"}, "method": {"name": "HSE06 supercell at one k-point, with the atoms relaxed from where r²SCAN left them after a search in PBEsol, and corrected for its size, with r²SCAN's changes of energy in a larger supercell of 160 atoms", "program": "VASP 6.6.1, with our DFT code for the band gap and the permittivities, and pydefect 0.10.1 for the correction", "known_error": "Seven anion vacancies' levels were 0.5 eV from measured ones on average; those tests had no larger supercell and no relaxation in the hybrid."}, "notes": ["Charges from +2 to −2 were calculated, in a supercell of 80 atoms whose images lie 9.8 Å apart. There, at one mean-value k-point, away from Γ, VASP relaxed eleven defect structures with PBEsol, and then, with r²SCAN, the best at each charge that the defect held. A relaxation stops, often at its first step in the second functional, once it is predicted to gain under 4 meV more in the first or 8 meV in the second, and that gain is counted. One that runs out of steps may have up to 50 meV left. The size correction (after Kumagai and Oba) uses a static permittivity of 15.6.", "The remaining notes are on the crystal's structure and ground state.", "The gap in r²SCAN is typically 20 to 30% too narrow, by our tests."], "caution": "Some of these results are doubtful; see the notes after them.", "structure": {"cell": {"a": 9.836}, "sites": [["Sc", "8a", 0, 0, 0], ["Sc", "24d", 0.2859, 0, 0.25], ["O", "48e", 0.0955, 0.1415, 0.6312]], "relaxed_in": "r²SCAN", "starting_structure": "a measured one from the Crystallography Open Database"}, "values": {"host_band_gap_eV": 5.72, "stable_charges": [2, 1, 0, -1, -2], "transition_levels": [{"charges": "+2/+1", "above_valence_band_eV": 3.4, "below_conduction_band_eV": 2.31}, {"charges": "+1/0", "above_valence_band_eV": 4.2, "below_conduction_band_eV": 1.51}, {"charges": "0/-1", "above_valence_band_eV": 5.46, "below_conduction_band_eV": 0.26}, {"charges": "-1/-2", "above_valence_band_eV": 5.66, "below_conduction_band_eV": 0.06}], "capture_of_a_carrier": {"charge_before": 1, "captures": "hole", "zero_phonon_line_eV": 3.4, "relaxation_energy_eV": 1.16, "mean_phonon_energy_meV": 59, "huang_rhys_factor": 19.7, "classical_barrier_to_nonradiative_capture_eV": 1.07, "emission_peak_if_radiative_eV": 2.24, "emission_width_at_300_K_eV": 0.68}}, "ground_state": {"method": "r²SCAN", "program": "our DFT code", "energy_above_hull_meV_per_atom": 0, "magnetic_order": "none"}, "notes_on_the_results": {"notes": ["VASP then relaxed the perfect cell and five of the defect's structures in HSE06, on the same lattice. The perfect cell's atoms moved by up to 0.01 Å, which gained 0.01 eV, and the defect's structures were given the same moves beforehand. The valence-band top is the perfect cell's highest level, moved by r²SCAN's step from its k-point to the true top. The gap of 5.72 eV is HSE06's by our DFT code on r²SCAN's structure, plus the 0.02 eV by which relaxing widened it at the cell's k-point.", "With r²SCAN, VASP also relaxed the states that are stable or nearly so in a larger supercell, of 160 atoms whose images lie 13.9 Å apart, and corrected them likewise. That changed their energies by +0.03 eV at +2, −0.01 eV at +1, 0.00 eV at 0, +0.03 eV at −1 and −0.01 eV at −2. HSE06 wasn't run in that cell, and its energies at those charges are given the same changes.", "As the Fermi level rises through the gap, the defect's charge goes from +2 to +1, then 0, then −1, then −2. (+2/+1) lies 3.40 eV above the valence-band top and 2.31 eV below the conduction-band bottom. (+1/0) lies 4.20 eV above the valence-band top and 1.51 eV below the conduction-band bottom. (0/−1) lies 5.46 eV above the valence-band top and 0.26 eV below the conduction-band bottom. (−1/−2) lies 5.66 eV above the valence-band top and 0.06 eV below the conduction-band bottom.", "Counting from the valence-band top, the study from r²SCAN's energies, in HSE06's gap of 5.70 eV on r²SCAN's structure, has (+2/+1) at 3.26 eV; (+1/0) at 4.10 eV; (0/−1) at 5.21 eV; (−1/−2) at 5.55 eV.", "At a charge of +2, its 4 nearest Sc (at first 2.08 to 2.16 Å away) move about 0.25 Å outwards. At a charge of +1, with one unpaired electron and 75% of the atoms' spin on four Sc, its 4 nearest Sc (at first 2.08 to 2.16 Å away) move about 0.1 Å outwards. At a charge of 0, its 4 nearest Sc (at first 2.08 to 2.16 Å away) move by under 0.05 Å on average. At a charge of −1, with one unpaired electron and 44% of the atoms' spin on one Sc, its 4 nearest Sc (at first 2.08 to 2.16 Å away) move by under 0.05 Å on average. At a charge of −2, its 4 nearest Sc (at first 2.08 to 2.16 Å away) move about 0.05 Å inwards.", "The defect's own relaxation in HSE06 gained 0.00 eV at +2, 0.03 eV at +1, 0.00 eV at 0, 0.02 eV at −1 and 0.25 eV at −2.", "At a charge of +1 the defect can capture a hole from the valence-band top, which frees 3.40 eV. The atoms then move, by 2.0 amu^½ Å in mass-weighted distance, and give 1.16 eV to phonons, so the emission peaks at 2.24 eV. Of that relaxation, 0.37 eV is the correction for the cell's size, mostly for the ions' polarisation beyond it. The motion and its forces are only those within the cell. By the forces that set off that motion, the phonons' mean energy is 59 meV, and so the Huang–Rhys factor is 20. That makes the band 0.62 eV wide at half its height in the cold, and 0.68 eV at 300 K. The two states' parabolas cross 1.1 eV up, which is the classical barrier to capture without light. Any error in HSE06's gap passes into these energies. Stiff modes rule the phonons' mean energy, so the Huang–Rhys factor is a lower bound. In our one test, HSE06 put the emission of C in GaN 0.6 eV too low.", "That near the conduction-band bottom, and at so high a charge, (−1/−2) may not lie in the gap at all, given the error of the correction for the cell's size.", "The charge −1 is stable by only 0.10 eV, which is within this method's error, so it may not be stable at all. HSE06 often makes so wide a gap too narrow, by a few tenths of an eV or, in the widest, by over 2 eV, so levels may lie further from one edge or both than is given, and one just inside the true gap may be missed.", "The remaining notes are on the crystal's structure and ground state.", "Only estimates put some other structures of this formula higher, so one may still be lower. They rest partly on a stored DFT result in ABINIT's r²SCAN, shifted by a fit to the scale of our DFT code's r²SCAN, and partly on a structure that a learned potential relaxed, and DFT didn't."]}, "run_times": {"this_property": ["Our DFT code, r²SCAN single point (40 atoms, 3×3×3 k-mesh): 9 s on 4 vCPUs (AMD EPYC).", "Our DFT code, HSE06 single point with band energies (40 atoms, 3×3×3 k-mesh, bands at 3 k-points): 2.1 min on 16 vCPUs (AMD EPYC).", "Our DFT code, r²SCAN single point with band energies (40 atoms, 4×4×4 k-mesh, bands at 4 k-points): 6 s on 16 vCPUs (AMD EPYC).", "Our DFT code, r²SCAN DFPT Γ-point phonons, permittivity and Born charges with their ground state (40 atoms, 3×3×3 k-mesh, further k-points of its own for the field's response): 77 s on 16 vCPUs (AMD EPYC).", "pydefect, finite-size charge corrections, 23 runs: 2 to 3 s each on 4 vCPUs, summing to 52 s.", "Its runs, timed or not, include those on the perfect crystal, and the semilocal search for the defect's structures."]}}